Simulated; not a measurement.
{"formula": "Hg3NpSe2Cl6", "space_group": "C2/m", "property": "Bader charges", "method": {"name": "r²SCAN+U (U = 1 eV on Np), with Bader's analysis of the density", "program": "our DFT code", "known_error": "In our tests on over 100 crystals, our DFT code's and VASP's mean charges of an element differed by 0.01 e in the median, and by about 0.3 e at most, in perchlorates, where our DFT code's match a calculation with all the electrons."}, "notes": ["A Bader charge is not an oxidation state: in a salt it's usually smaller, and in an alloy it also counts how the atoms share the space.", "Our own script averages the atoms' charges, and gives any maximum of the density on a bond between two like atoms of a non-metal or metalloid to those atoms.", "The values leave out spin–orbit coupling.", "The remaining notes are on the crystal's structure and ground state.", "The ground state's moments on neptunium are the spins alone, without the orbital moments that spin–orbit coupling brings. The real moments on neptunium, and their order, may be quite different, or they may vanish.", "r²SCAN+U can choose the wrong magnetic order, or give one to a crystal that really has none."], "caution": "The crystal's structure or ground state is in some doubt; see the notes after the results.", "structure": {"cell": {"a": 15.391, "b": 7.616, "c": 6.664, "beta": 114.43}, "sites": [["Hg", "2a", 0, 0, 0], ["Hg", "4e", 0.25, 0.25, 0], ["Np", "2d", 0, 0.5, 0.5], ["Se", "4i", 0.1806, 0, 0.1414], ["Cl", "4i", 0.408, 0, 0.0651], ["Cl", "8j", 0.1125, 0.2524, 0.4801]], "relaxed_in": "r²SCAN+U (U = 1 eV on Np)", "starting_structure": "a calculated one from the Alexandria database"}, "values": {"mean_charges_e": {"Hg": 0.59, "Np": 2.35, "Se": -0.15, "Cl": -0.64}, "mean_basin_volumes_Å3": {"Hg": 27.2, "Np": 18.2, "Se": 28.6, "Cl": 31.9}}, "ground_state": {"method": "r²SCAN+U", "program": "our DFT code", "energy_above_hull_meV_per_atom": 45, "magnetic_order": "ferromagnetic", "kind_of_order_is_decided_in_this_method": false}, "notes_on_the_results": {"notes": ["The basins leave out 2% of the cell, where the density is under 0.001 electrons per bohr³.", "The remaining notes are on the crystal's structure and ground state.", "The magnetic order is undecided, since the lowest states are too close to rank with confidence.", "The gap depends on the order: in r²SCAN+U and on the same k-points, another state, with opposed spins and no net moment, has a gap that is 0.05 eV wider."]}, "run_times": {"this_property": ["Our DFT code, r²SCAN+U single point with Bader charges (12 atoms, 128 k-points, spin-polarised): 64 s on 16 vCPUs (Intel Xeon)."]}}